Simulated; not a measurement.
{"formula": "NiPdP", "space_group": "P4/nmm", "property": "orbital make-up of the electronic states", "method": {"name": "r²SCAN, with Löwdin's projections of the states", "program": "our DFT code", "known_error": "In our tests on 61 crystals, our DFT code and VASP agreed within 0.05 eV on a centre and 1 point on a share nine times in ten, but another choice of orbitals often changes a share by 10 to 60% of itself, and typically moves a centre by 0.1 eV, or by 0.3 for an early metal's d and 0.7 for a metal's p."}, "notes": ["Our DFT code projects the states on free atoms' orbitals, made orthogonal by Löwdin's method, and our own script averages over energy, so counts and shares are approximate.", "A shell's centre is the mean energy of the middle 80% of its filled states, over all its element's atoms, and its marks are the means around their 10% and 90% points. Its count includes its share of the bonds, so a formally empty shell has one too.", "Energies are from the Fermi level, and states are counted down to −12 eV, or −17 for P 3p. A shell may have gaps between its marks, so its centre is a mean and needn't be a level. Weight in a distant band can pull a mark far out, and the centre too.", "Densities of states are of both spins, and are converged to about 5%, except beside narrow peaks and in dips. Those at the Fermi level are averaged over about 0.1 eV, so beside a steep edge they take in its tail.", "The rest of the states lies in shells that aren't named, such as most elements' outer s, or in no orbital, as between the atoms. Most metals' empty p shells aren't projected on, so their neighbours' counts and shares take in part of that weight."], "caution": "The crystal's structure or ground state is in some doubt; see the notes after the results.", "values": {"filled_shells": {"Ni 3d": {"electrons_per_atom": 8.8, "centre_eV": -2.94, "lower_mark_eV": -5.2, "upper_mark_eV": -1.4}, "Pd 4d": {"electrons_per_atom": 9.1, "centre_eV": -3.79, "lower_mark_eV": -6.2, "upper_mark_eV": -1.9}, "P 3p": {"electrons_per_atom": 3.7, "centre_eV": -5.77, "lower_mark_eV": -7.7, "upper_mark_eV": -1.8}}, "states_at_the_fermi_level_per_eV_per_atom": 0.61, "mean_states_per_eV_per_atom_in_ranges_from_the_fermi_level": {"−1.5 to 0 eV": 0.39, "−0.3 to 0 eV": 0.64, "0 to 0.3 eV": 0.69, "0 to 1.5 eV": 0.53}, "shares_at_the_fermi_level_percent": {"Ni 3d": 38, "P 3p": 27, "Pd 4d": 21, "the rest": 14}, "states_at_the_fermi_level_per_eV_per_atom_of_its_element": {"Ni 3d": 0.7, "Pd 4d": 0.39, "P 3p": 0.5}}, "structure": {"origin_choice": 2, "cell": {"a": 3.633, "c": 5.833}, "sites": [["Ni", "2a", 0.75, 0.25, 0], ["Pd", "2c", 0.25, 0.25, 0.3746], ["P", "2c", 0.25, 0.25, 0.7705]], "relaxed_in": "r²SCAN", "starting_structure": "a calculated one from the Alexandria database"}, "ground_state": {"method": "r²SCAN", "program": "our DFT code", "energy_above_hull_meV_per_atom": 32, "magnetic_order": "none"}, "notes_on_the_results": {"notes": ["Within 1.5 eV of the Fermi level the density of states, per eV and atom and averaged over about 0.1 eV, is highest (0.78) at +0.25 eV. It stays above half of that from −0.38 to +1.08 eV. Within 1.5 eV of the Fermi level it is lowest (0.20) at −0.80 eV.", "The remaining notes are on the crystal's structure and ground state.", "Learned potentials relaxed some other structures of this formula and put them higher, and DFT didn't calculate them, so one may still be lower."]}, "run_times": {"this_property": ["Our DFT code, r²SCAN single point with density of states (6 atoms, 600 k-points, 3,564-point k-mesh for the density of states): 36 s on 4 vCPUs (Intel Xeon)."]}}